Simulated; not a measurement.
{"reaction": "InF2(OH) → InF2 + OH", "what": "Loss of OH from difluoro(hydroxo)indium as a radical, in the gas", "ligands": {"OH": "hydroxo"}, "about": "Each species is calculated as one uncharged molecule in vacuum, in its lowest form found, whatever its form in a real solid, liquid or vapour. Molecules are chosen to fill series, and some have never been made.", "series": ["Loss of OH from MF2(OH) as a radical, in the gas", "Loss of X from InF2X as a radical, in the gas", "Loss of OH from In(OH)Z2 as a radical, in the gas", "Loss of OH from In(OH)ₙF₃₋ₙ as a radical, in the gas"], "method": {"program": "The DFT code, in Gaussian basis sets, with all electrons and scalar relativity (X2C).", "structures": "Shapes, conformers and spins were searched with the learned potential OrbMol-v2. The lowest few of each spin were then relaxed in PBE0-D3(BJ), which also gave the harmonic vibrations. That used x2c-TZVPPall on C and H, and the energies' basis on other atoms.", "energies": "Single points on those structures, each with a search for lower electronic states, in x2c-TZVPPall (quadruple zeta from K on) with added diffuse functions, and with no counterpoise correction. Open shells are unrestricted, and so is a singlet where that lowers it. Each species has the spin that is lowest in ωB97M-V, which is the main method. ωB97M(2) is a double hybrid.", "CCSD(T)": "On restricted Hartree–Fock orbitals, in x2c-TZVPPall, plus MP2's change on going to x2c-QZVPPall with added diffuse functions. Hf to Hg instead have cc-pwCVTZ-PP and cc-pwCVQZ-PP, with core potentials. The valence is correlated, with any shells just under it, and the rest is frozen. It isn't extrapolated to a complete basis.", "thermal_terms": "An ideal gas at 1 bar, of rigid rotors with PBE0-D3(BJ)'s unscaled harmonic vibrations. The entropy of modes under about 100 cm⁻¹ is damped by Grimme's formula. Only one conformer counts, so entropies and free energies of floppy molecules are rough. All the methods share these terms, and the spin–orbit shift.", "charges_and_bond_orders": "Intrinsic charges and spin populations come from the DFT code's own form of intrinsic atomic orbitals, and bond orders are Wiberg–Mayer indices in similar orbitals.", "spin_orbit_coupling": "Its shift is that of self-consistent two-component PBE0, in a triple-zeta basis with spin–orbit core potentials on heavy atoms. A light degenerate radical has its first-order lowering instead, and a free F, Cl or Br atom has its hydride's shift plus that lowering (an atom's from the DFT code's built-in PBE atom)."}, "check_against_measurements": "This reaction counts as unchecked, as the check had too few cases like it. On 36 measured main-group bond enthalpies (nearly all to H, halogens or alkyls, and none of them to Ga or In), ωB97M-V is off by a mean of 10 kJ/mol (3.1%), and passes the marks that were set beforehand.", "check_of_the_search": "Of 139 random reactions that were searched again, with 2.5 times the effort and other random starts, 0 of 263 species and 2 of 32 saddles came out over 4 kJ/mol lower. The largest fall in a barrier was 41 kJ/mol (13%). The reaction enthalpies moved by a mean of 0.1 kJ/mol (0.04%). That leaves out 1 whose repeat hadn't ended.", "products_less_reactants": {"enthalpy_at_298_K_kJ_per_mol": {"ωB97M-V": 334.4, "PBE0-D3(BJ)": 319.4, "r²SCAN-D4": 319.2, "ωB97M(2)": 338.6, "CCSD(T)": 338.2}, "agreement": "The 5 values agree on its sign. They span 19 kJ/mol, or 6% of ωB97M-V's.", "its_parts_kJ_per_mol": {"ωB97M-V electronic energy": 344.6, "spin–orbit shift": -0.8, "PBE0-D3(BJ) zero-point energy": -13.6, "heating to 298 K": 4.1}, "PBE0-D3(BJ)_entropy_at_298_K_J_per_mol_K": 144, "ωB97M-V_Gibbs_energy_at_1_bar_kJ_per_mol": {"298 K": 292, "500 K": 262, "700 K": 233}, "D3(BJ)_dispersion's_part_of_PBE0's_value_kJ_per_mol": 2.3}, "the_broken_bond_in_PBE0-D3(BJ)": {"ligand": "OH", "distances_Å": {"In–O": 1.956}, "bond_order": 0.86, "relaxed_force_constant_N_per_m": 333, "ligand's_intrinsic_charge_e": -0.44, "ligand's_Bader_charge_e": -0.57, "electronic_energy_to_part_the_unrelaxed_fragments_kJ_per_mol": 330, "their_relaxation_afterwards_kJ_per_mol": {"the rest": -2, "the ligand": 0}}, "ceilings_on_the_rate": {"method": "A rough ceiling, as no path was searched: the equilibrium constant, times the rate at which the two products would rejoin if every collision of hard spheres 5 Å across did so, and at most kT/h. A barrier to rejoining, a change of spin or the need to line up makes the real rate lower, perhaps by powers of ten. It's the forward rate alone, in the high-pressure limit, so a small molecule at a reactor's pressure can be far slower, and a surface far faster. The rates aren't checked against measurements, and an error of 10 kJ/mol changes one 8-fold at 300 °C. The methods share their entropies, whose error can be tenfold too, and isn't in the spread.", "200 °C": {"log10_of_the_rate_per_s": {"ωB97M-V": -19.4, "PBE0-D3(BJ)": -17.7, "r²SCAN-D4": -17.7, "ωB97M(2)": -19.8, "CCSD(T)": -19.8}, "spread_across_methods_in_powers_of_ten": 2.1, "in_ωB97M-V": {"set_by": "the products' parting", "ΔH_kJ_per_mol": 334, "log10_of_the_prefactor_of_exp(−ΔH/RT)_per_s": 17.5}}, "300 °C": {"log10_of_the_rate_per_s": {"ωB97M-V": -13.0, "PBE0-D3(BJ)": -11.6, "r²SCAN-D4": -11.6, "ωB97M(2)": -13.3, "CCSD(T)": -13.3}, "spread_across_methods_in_powers_of_ten": 1.8, "in_ωB97M-V": {"set_by": "the products' parting", "ΔH_kJ_per_mol": 333, "log10_of_the_prefactor_of_exp(−ΔH/RT)_per_s": 17.4}}, "400 °C": {"log10_of_the_rate_per_s": {"ωB97M-V": -8.5, "PBE0-D3(BJ)": -7.3, "r²SCAN-D4": -7.3, "ωB97M(2)": -8.8, "CCSD(T)": -8.8}, "spread_across_methods_in_powers_of_ten": 1.5, "in_ωB97M-V": {"set_by": "the products' parting", "ΔH_kJ_per_mol": 333, "log10_of_the_prefactor_of_exp(−ΔH/RT)_per_s": 17.3}}}, "species": [{"species": "InF2(OH)", "name": "difluoro(hydroxo)indium", "formula": "HF2InO", "spin": "singlet", "starts_relaxed": {"by the learned potential": 24, "by DFT, until clearly higher": 3}, "in_PBE0-D3(BJ)": {"bonds_to_the_centre": [{"ligand": "F", "count": 1, "distances_Å": {"In–F": 1.923}, "bond_order": 0.67, "relaxed_force_constant_N_per_m": 366, "ligand's_intrinsic_charge_e": -0.59}, {"ligand": "F", "count": 1, "distances_Å": {"In–F": 1.935}, "bond_order": 0.64, "relaxed_force_constant_N_per_m": 347, "ligand's_intrinsic_charge_e": -0.6}, {"ligand": "OH", "count": 1, "distances_Å": {"In–O": 1.956}, "bond_order": 0.86, "relaxed_force_constant_N_per_m": 333, "ligand's_intrinsic_charge_e": -0.44}], "angles_degrees": {"F–In–F": [115], "F–In–O": [122, 123]}, "centre's_charge_e": {"intrinsic": 1.62, "Bader": 1.99}, "dipole_moment_D": 2.15, "highest_filled_level_eV": -9.7, "orbital_gap_eV": 6.8, "zero_point_energy_kJ_per_mol": 43.6, "entropy_at_298_K_J_per_mol_K": 330, "strongest_harmonic_infrared_bands_[cm⁻¹,km/mol]": [[295, 82], [616, 95], [643, 100], [867, 63], [3888, 82]], "atoms_Å": "In 0.000 0.000 0.000; F 0.700 -1.721 -0.497; F 0.937 1.524 -0.737; O -1.553 0.211 1.170; H -1.768 1.135 1.316"}}, {"species": "InF2", "name": "indium difluoride", "formula": "F2In", "spin": "doublet", "⟨S²⟩_in_ωB97M-V": 0.754, "starts_relaxed": {"by the learned potential": 8, "by DFT, until clearly higher": 3}, "in_PBE0-D3(BJ)": {"bonds_to_the_centre": [{"ligand": "F", "count": 2, "distances_Å": {"In–F": 1.957}, "bond_order": 0.69, "relaxed_force_constant_N_per_m": 303, "ligand's_intrinsic_charge_e": -0.58}], "angles_degrees": {"F–In–F": [117]}, "centre's_charge_e": {"intrinsic": 1.17, "Bader": 1.41}, "centre's_intrinsic_spin_population": 0.76, "dipole_moment_D": 3.26, "highest_filled_level_eV": -7.68, "orbital_gap_eV": 3.01, "zero_point_energy_kJ_per_mol": 7.5, "entropy_at_298_K_J_per_mol_K": 291, "strongest_harmonic_infrared_bands_[cm⁻¹,km/mol]": [[125, 21], [554, 42], [571, 115]], "atoms_Å": "In 0.000 0.000 0.000; F 0.959 0.403 -1.657; F 0.882 -1.214 1.255"}}, {"species": "OH", "name": "hydroxyl radical", "formula": "HO", "smiles": "[OH]", "spin": "doublet", "⟨S²⟩_in_ωB97M-V": 0.753}], "run_times": ["search over shapes, conformers and spins, with the learned potential OrbMol-v2, 3 runs (2 to 5 atoms): 11 to 24 s each on 4 vCPUs (AMD EPYC, Intel Xeon).", "PBE0-D3(BJ) relaxations and vibrations, in the DFT code, 3 runs (2 to 5 atoms): 5 to 121 s each on 4 vCPUs (AMD EPYC).", "single points in four functionals, with PBE0's charges and bond orders, in the DFT code, 3 runs (2 to 5 atoms): 8 to 57 s each on 4 vCPUs (AMD EPYC).", "PBE0 single points without and with spin–orbit coupling, in the DFT code, 3 runs (2 to 5 atoms): 4 to 17 s each on 4 vCPUs (AMD EPYC).", "CCSD(T) in a triple-zeta basis, and MP2 in a quadruple-zeta one, in the DFT code (5 atoms): 16 s on 8 vCPUs (AMD EPYC).", "CCSD(T) in a triple-zeta basis, and MP2 in a quadruple-zeta one, in the DFT code, 2 runs (2 to 3 atoms): 3 to 14 s each on 4 vCPUs (AMD EPYC).", "PBE0-D3(BJ) single points of the two unrelaxed fragments, in the DFT code (3 atoms): 5 s on 4 vCPUs (AMD EPYC)."]}